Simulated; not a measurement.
{"formula": "MnNiPd6", "space_group": "P4/mmm", "property": "plasma frequency and Fermi velocity", "method": {"name": "r²SCAN", "program": "The DFT code and BoltzTraP2 26.3.1", "known_error": "In our tests on 28 metals, its plasma frequencies missed the measured ones by 13% in the median and were mostly too high, most of all in the magnets Fe and FeSn, at 1.7 and 2.6 times the measured."}, "notes": ["BoltzTraP2 interpolated the bands from 9826 irreducible k-points. The sums over the Fermi surface are at 300 K, without spin–orbit coupling. The plasma frequency is Drude's, unscreened. All electrons are taken to have one mean free path λ, which isn't calculated. Correlations that make electrons heavier are left out.", "These are the figures of the magnetic order that is given, and can change much with that order.", "The remaining notes are on the crystal's structure and ground state.", "r²SCAN can give a metal moments that are too large, or that the real one lacks, and can choose the wrong order."], "caution": "The crystal's structure or ground state is in some doubt; see the notes after the results.", "structure": {"cell": {"a": 3.867, "c": 7.756}, "sites": [["Mn", "1a", 0, 0, 0], ["Ni", "1b", 0, 0, 0.5], ["Pd", "1c", 0.5, 0.5, 0], ["Pd", "1d", 0.5, 0.5, 0.5], ["Pd", "4i", 0, 0.5, 0.2549]], "relaxed_in": "r²SCAN", "starting_structure": "a calculated one from the Alexandria database"}, "values": {"plasma_frequency_eV": 5.51, "rms_fermi_velocity_1e5_m_per_s": 4.43, "resistivity_times_mean_free_path_1e-16_ohm_m2": 9.58, "lowest_plasma_frequency_eV": 5.48, "highest_plasma_frequency_eV": 5.55, "resistivity_times_mean_free_path_along_best_axis_1e-16_ohm_m2": 9.57, "resistivity_times_mean_free_path_along_worst_axis_1e-16_ohm_m2": 9.6, "spin_polarisation_of_current_percent": 46}, "ground_state": {"method": "r²SCAN", "program": "dft", "energy_above_hull_meV_per_atom": 30, "magnetic_order": "ferromagnetic"}, "notes_on_the_results": {"notes": ["The plasma frequency is 5.48 eV in the ab plane and 5.55 along c, with a root mean square of 5.51.", "The resistivity times λ is 9.57 × 10⁻¹⁶ Ω m² in the ab plane and 9.60 along c, with a harmonic mean of 9.58.", "The mean plasma frequency is 4.71 eV for the majority spin and 2.85 eV for the minority spin, which add in squares. In these sums the two spins have 0.20 and 0.66 states per eV and atom, with root-mean-square velocities of 7.92 and 2.61 × 10⁵ m/s. With one relaxation time, the current's spin polarisation is 46%, in favour of the majority spin.", "The remaining notes are on the crystal's structure and ground state.", "In its magnetic order, a distortion shifts atoms by up to 0.02 Å, which is averaged out in the structure that is given.", "The search for the ground state has two passes, and its times and messages cover both. That descent is used where it ends clearly lower. The competing phases had no such descent, so a magnetic one may have a lower state too, which would raise the crystal against it.", "The filling of the orbitals can lower the symmetry, and so split sites and k-points that would be equivalent. The space group, polarity and names of k-points here are those of the structure with any slight distortion averaged out. To within 0.01 Å, the relaxed atoms themselves have the space group P2/m."]}, "run_times": {"this_property": ["r²SCAN single point with band energies, 39 runs (8 atoms, 784 k-points, spin-polarised): from 1.9 min (bands at 320 k-points) to 6.2 min (bands at 432 k-points) on 4 vCPUs (Intel Xeon), summing to 2.1 h.", "BoltzTraP2, band interpolation and Boltzmann transport, 3 runs (8 atoms, 16 bands): from 40 s (1,233 irreducible k-points) to 58 s (171 irreducible k-points) on 4 vCPUs (AMD EPYC), summing to 2.5 min.", "BoltzTraP2, band interpolation and Boltzmann transport, 2 runs (8 atoms, 16 bands): 56 s (3,463 irreducible k-points) and 9.2 min (9,826 irreducible k-points) on 32 vCPUs.", "Together these used 14 vCPU-hours."]}}